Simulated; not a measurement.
{"formula": "GdAlO3", "space_group": "Pnma", "property": "the electronic and static permittivities, Born charges and optical vibrations at Γ", "method": {"name": "the dielectric response, starting from the crystal as relaxed in revPBE", "program": "our DFT code", "run_in": "revPBE", "as_run": ["Our DFT code calculated the response to a field and the vibrations at Γ by perturbation theory in revPBE, for the relaxed crystal, in its magnetic order."], "by_quantity": ["birefringence: revPBE, of the electrons alone, at long wavelengths; in size", "refractive index: revPBE, of the electrons alone, at long wavelengths"], "in_general": "Perturbation theory gives the electronic permittivity and, except in most magnets, the Born charges. Where it can't take the ground state's functional, another stands in. Harmonic vibrations give the ions' part. Against measurements, r²SCAN's electronic permittivity was typically 5% off (HSE06's 2%), at worst 31% high or 66% low, and the top frequency 3%. Across 120 crystals, r²SCAN's static permittivity was typically 4% off below 20, and 21% above. Our DFT code gives the electrons' response and force constants. A repeat uses VASP. Our own scripts take slopes where runs give only forces or Berry phases, impose symmetry and sum rules, find the modes, and apply Gonze and Lee's formulas."}, "notes": ["Our DFT code calculated the response to a field and the vibrations at Γ by perturbation theory in revPBE, for the relaxed crystal, in its magnetic order."], "values": {"electronic_permittivity": 4.49, "static_permittivity": 22.4, "refractive_index": 2.119, "birefringence": 0.032, "lowest_optical_vibration_at_Γ_in_cm⁻¹": 89, "highest_vibration_at_Γ_without_the_longitudinal_shift_in_cm⁻¹": 684, "highest_vibration_at_Γ_with_the_longitudinal_shift_in_cm⁻¹": 684}, "structure": {"cell": {"a": 5.413, "b": 7.557, "c": 5.31}, "sites": [["Gd", "4c", 0.0455, 0.25, 0.4893], ["Al", "4a", 0, 0, 0], ["O", "4c", 0.4809, 0.25, 0.5795], ["O", "8d", 0.211, 0.5422, 0.7117]], "relaxed_in": "revPBE", "starting_structure": "a measured one from the Crystallography Open Database"}, "notes_on_the_results": {"notes": ["Electronic permittivity ε∞, with the ions held: 4.49 along a, 4.42 along b and 4.56 along c, with a mean of 4.49. Well below the gap and above the vibrations, the mean gives a refractive index of 2.119, and the birefringence is 0.032.", "Born charges in e, as means over directions: Gd +4.10, Al +3.01, O1 −2.38 (principal values −2.67, −2.39 and −2.07), O2 −2.37.", "Static permittivity, with the ions free and the cell held: 22.2 along a, 21.8 along b and 23.1 along c, with a mean of 22.4. Of the 17.9 that the ions add to the mean, 4.06 comes from the vibration at 186 cm⁻¹ (kinetic energy 53% O, 31% Gd and 17% Al), 3.93 from that at 180 cm⁻¹ (55% O, 30% Gd and 15% Al) and 3.62 from that at 191 cm⁻¹ (49% O, 33% Gd and 18% Al). The lowest vibration that adds 0.1 or more is at 117 cm⁻¹ (90% Gd), and adds 0.25. The polar vibrations' mean frequency, weighted by what each adds and taken over inverse squares, is 210 cm⁻¹.", "Optical vibrations at Γ, without the longitudinal shift, run from 89 to 684 cm⁻¹, and number 57. The lowest one's kinetic energy is 96% Gd, and the highest one's 100% O. With the field that a long polar wave brings, the polar vibrations reach 683 cm⁻¹ at most, so the highest frequency is still the 684 of one that isn't polar."]}, "run_times": {"this_calculation": ["Our DFT code, revPBE DFPT Γ-point phonons, permittivity and Born charges with their ground state (20 atoms, 54 k-points, 96-point k-mesh for the field's response in a reduced basis, spin-polarised): 8.4 min on 16 vCPUs (Intel Xeon)."]}}